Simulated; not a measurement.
{"formula": "BaLaCuSe2S", "space_group": "Cmcm", "property": "Bader charges", "method": {"name": "r²SCAN+rVV10, with Bader's analysis of the density", "program": "our DFT code", "known_error": "In our tests on over 100 crystals, our DFT code's and VASP's mean charges of an element differed by 0.01 e in the median, and by about 0.3 e at most, in perchlorates, where our DFT code's match a calculation with all the electrons."}, "notes": ["A Bader charge is not an oxidation state: in a salt it's usually smaller, and in an alloy it also counts how the atoms share the space.", "Our own script averages the atoms' charges, and gives any maximum of the density on a bond between two like atoms of a non-metal or metalloid to those atoms.", "The remaining notes are on the crystal's structure and ground state.", "r²SCAN+rVV10 puts Cu's and Ag's filled d levels too high, so such a compound's gap is typically 0.6 to 1.1 eV too narrow, and can close."], "values": {"mean_charges_e": {"Ba": 1.46, "La": 1.82, "Cu": 0.34, "Se": -1.19, "S": -1.24}, "mean_basin_volumes_Å3": {"Ba": 26.8, "La": 20.8, "Cu": 15.0, "Se": 33.7, "S": 27.5}}, "structure": {"cell": {"a": 4.225, "b": 13.765, "c": 10.831}, "sites": [["Ba", "4c", 0, 0.2652, 0.25], ["La", "4a", 0, 0, 0], ["Cu", "4c", 0, 0.5321, 0.25], ["Se", "8f", 0, 0.3573, 0.5712], ["S", "4c", 0, 0.9379, 0.25]], "relaxed_in": "r²SCAN+rVV10", "starting_structure": "a calculated one from the Open Quantum Materials Database"}, "ground_state": {"method": "r²SCAN+rVV10", "program": "our DFT code", "energy_above_hull_meV_per_atom": 2, "magnetic_order": "none"}, "run_times": {"this_property": ["Our DFT code, r²SCAN+rVV10 single point with Bader charges (12 atoms, 144 k-points): 43 s on 4 vCPUs (AMD EPYC)."]}}